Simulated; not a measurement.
{"title": "A matched pair for the selective deposition of Mo: MoOCl₄, with no inhibitor, on Mo(110) and on fluorinated HfO₂", "precursor": "MoOCl₄ [tetrachlorooxomolybdenum]", "co-reactant": "H₂ [hydrogen]", "series": ["Selective deposition: each precursor, with no inhibitor, on two surfaces. The first is bare Mo(110), and the second is amorphous HfO₂ with 6.7 F per nm²", "Selective deposition: MoOCl₄ [tetrachlorooxomolybdenum], with no inhibitor, on two surfaces. The first is bare Mo(110), and the second is each member in turn"], "method": "Plane-wave PAW DFT, on periodic slabs. Learned potentials quenched any glass and proposed the poses and paths, and r²SCAN+rVV10 refined the lowest, so it gives the structures, bond lengths and charges. The other functionals' energies are single points on those structures, with hybrids only where the slab has a gap. A lower pose or path may exist, and only a few sorts of first reaction were searched.", "known_errors": "Such calculations failed our test of whether they predict a measured selectivity. A kinetic rule, which we fixed beforehand, turned their energies into a call of growth on one surface, on the other, or with no selectivity. It was right for 22 of 50 published cases (44%), where always saying “no selectivity” is right for 25. Of the 25 selective cases it got 6 and had 3 backwards, and it called 9 of the other 25 selective. Where all the functionals agreed it was right for 19 of 38. On 24 further cases it got 11, as does that same guess. This tests the slabs, the energies and that rule together, and says nothing of any one energy's accuracy. The simpler comparisons of rates that are given here weren't tested themselves, and neither they nor the methods' agreement should be read as a forecast of whether or where a film grows. Each surface is one small, ideal patch, which is taken to stay as it is. A rate is that of the most reactive site that was found, however scarce, so a face with few such sites can seem as reactive as one with many. Steps, grain boundaries, dirt, later reactions, the precursor's decomposition in the gas and the growth of nuclei are left out, so a ratio of first steps' rates isn't a film's selectivity. This method's transition states missed our check against measurements: r²SCAN+rVV10 put 18 of 19, mostly of small molecules on silicon and metals, lower against the gas than experiments do, and was off by 0.38 eV on average (76% of their mean size, or 3.7 decades in a rate at 250 °C), and rev-vdW-DF2 by 0.30 eV (59%). A second check judged r²SCAN+rVV10's mean errors by pass marks that we fixed beforehand. Its measurements are mostly of small molecules, and its desorptions mostly of weakly bound ones, near 200 K. The 55 free-energy barriers to desorption from metals were 22% off, mostly too high, which passes, but is no better than guessing one value for all (rev-vdW-DF2 was 30% off, mostly too low, and misses). Without Au and Ag r²SCAN+rVV10's error is 32%, which would miss. The 31 on bare oxides and graphite were 18% off, which passes (rev-vdW-DF2 was 29% off, and misses). The 20 prefactors of desorption were 1.5 decades off, mostly too high, which only just passes, but is no better than guessing one value for all. The 16 free-energy barriers to a first reaction on metals were 26% off, mostly too low, which misses (rev-vdW-DF2 was 26% off, mostly too low, and misses). The 14 free-energy barriers to a layer's decomposition on metals were 51% off, mostly too high, which misses, and is no better than guessing one value for all (rev-vdW-DF2 was 50% off, and misses). The worst was four times too high, in a perfect layer that left its fragments no free site, and 3 more layers gave no value. The 10 chances that a precursor reacts at a collision were 4.2 decades off, too high in 8, which misses, and is no better than guessing one value for all (rev-vdW-DF2 was 4.0 decades off, too high in 8, and misses). About half of those references are our estimates from the dose that saturates a face, whereas the calculation is for its best site. The 12 chances that H₂ or CH₄ reacts at a collision with a metal were 1.6 decades off, too high in 12, which passes (rev-vdW-DF2 was 1.0 decades off, too high in 10, and passes). The 43 full layers' densities were 27% off, which misses. On metals the outcome was right for 42 of 43 molecules that react on heating, and 18 of 27 that leave whole, which misses. Another 5 of its slowest cases hadn't ended. No rate was checked for a precursor of Mo, Ru or Hf, on a native oxide, or for any precursor on a layer. The fluorinated HfO₂ slab isn't in its lowest form. The values here count from the slab as it was prepared, unless they say otherwise.", "definitions": "Energies are electronic ones, in eV, with no zero-point term. A binding energy, a top and a reaction energy count from the surface and the molecule apart, and are negative where they lie lower. A reaction's top is its highest saddle, or what stands in for one, and its products may lie higher still. Its barrier is that top above the whole molecule's bound state, as it's given. No barrier was searched between that state and the gas or a path's start, so the desorption barrier is taken as the binding's size. A reaction's values are those of the site where its path was followed, and its product may lie lower at another. A table of the fastest reaction's rates takes each method's own fastest at each temperature. A star marks what is bound to the surface, and ·H a molecule or ligand that has taken up a hydrogen.", "rates": {"about": "Rates are by transition-state theory, from each named method's energies on r²SCAN+rVV10's structures, with a value for each temperature. The spread is the range of the methods' logarithms. rev-vdW-DF2 and optB88-vdW are close kin, so their agreement shows little. Gases are ideal, with their translation, rigid rotation, symmetry number and spin. Calculated vibrations are r²SCAN+rVV10's harmonic ones, of the whole molecule and of the surface's light atoms that it engages. A small imaginary one counts as real, and any under 50 cm⁻¹ is raised to that. Estimated vibrations come from a rule of ours, which turns a gas's rigid motions into soft vibrations and is fitted to calculated ones, so their prefactors are only typical ones. On 919 calculated states, most of them outside that fit, it misses the free energy's thermal part by 12% on average (about 13-fold in a rate at 280 °C), and by far more with bulky ligands, so it's shifted to match a like calculated state where there is one. Every site is taken to cover 0.2 nm², to match the calculated one, to ignore its neighbours and to trap each molecule that strikes it while it's empty. Desorption follows from that by detailed balance. “At once” marks a constant over kT/h, about 10¹³ s⁻¹, where this theory fails and no spread is given. A reaction's rate is how fast an unreacted site is converted for good, if that were its only reaction. A product can fall back until its by-product leaves, or until a further step uses it up, which is assumed to take a second. Only the time that a site spends unreacted is counted, so a rate can exceed that step's. An H atom that splits off an arriving molecule on a metal is assumed not to return. The rate includes the wait for a molecule, so it can't exceed the collisions, and methods that all reach that limit may still differ on the barrier. Tunnelling, other conformers and a weakly bound molecule's free gliding are left out, so the spread isn't the whole error. These are single steps on an ideal face, and not rates of growth.", "celsius": [250, 400, 550], "pressures_Pa": {"precursor": 10, "co-reactant": 100}}, "surfaces": {"Mo(110)": {"is": "bare Mo(110)", "work_function_eV": {"r²SCAN+rVV10": 4.74}}, "fluorinated HfO₂": {"is": "amorphous HfO₂ with 6.7 F per nm²", "note": "This is one patch of 1.2 nm² of one glass, whose sites differ from each other and from other patches'.", "slab's_band_edges_from_the_vacuum_eV": {"r²SCAN+rVV10": {"highest_filled": -7.09, "lowest_empty": -2.74}, "HSE06-D3(BJ)": {"highest_filled": -7.78, "lowest_empty": -2.33}}}}, "precursor_on_the_clean_surfaces": {"Mo(110)": {"cell": "1.12 nm², 64 atoms before the gas, 3×3 k-points and 540 eV", "doubts": ["Some of these results are doubtful; see the notes after them."], "whole_molecule": "No adsorbed state in which it stays whole is given.", "fastest_reaction_by_r²SCAN+rVV10_at_400_C": {"equation": "MoOCl₄ → MoOCl₃* + Cl*", "doubts": ["Some of these results are doubtful; see the notes after them."], "sort": "scission of its Mo–Cl bond", "bader_charge_of_the_gas's_atoms_at_its_end_e": -2.13, "reaction_energy_eV": {"r²SCAN+rVV10": -7.1, "rev-vdW-DF2": -6.48, "optB88-vdW": -6.42, "spread": "0.68 eV (10%)"}, "vibrations": "calculated", "notes_on_the_results": {"doubts": ["No barrier was found on the path to its product, so its rate is an upper limit."]}}, "log10_rate_of_the_fastest_reaction_per_site_per_second": {"r²SCAN+rVV10": [4.2, 4.1, 4.1], "rev-vdW-DF2": [4.2, 4.1, 4.1], "optB88-vdW": [4.2, 4.1, 4.1], "spread": [0.0, 0.0, 0.0]}, "other_reactions": [{"equation": "MoOCl₄ → MoCl₄* + O*", "doubts": ["Some of these results are doubtful; see the notes after them."], "r²SCAN+rVV10": {"top_eV": -6.28, "reaction_energy_eV": -8.04}, "notes_on_the_results": {"doubts": ["Its saddle is DFT's version of a proposed path's top, and wasn't joined to the reactants and the product, so a higher one may lie on the way.", "Its reaction energy is that of a lower form of the product, to which no way was calculated."]}}], "notes_on_the_results": {"doubts": ["No bound state of the whole molecule was found.", "The search for poses also met a reacted state (MoOCl₄ → MoOCl* + Cl* + Cl* + Cl*) at about -8.4 eV in r²SCAN+rVV10, below the bound molecule and every product on the surface that is given. No path to it is given, so the molecule may be held more firmly than these values and rates suggest."]}}, "fluorinated HfO₂": {"cell": "1.19 nm², 97 atoms before the gas, 1×1 k-points and 570 eV", "whole_molecule": {"held_by": "1 bond between its Mo and the face's F and 2 bonds between its Cl and the face's Hf", "shortest_distances_Å": {"its Mo to the face's F": 2.18, "its Cl to the face's Hf": 2.76}, "its_most_stretched_bond": "Mo–Cl, by 5%", "bader_charge_of_the_bound_molecule_e": 0.02, "binding_energy_eV": {"r²SCAN+rVV10": -1.67, "rev-vdW-DF2": -1.29, "optB88-vdW": -1.55, "HSE06-D3(BJ)": -1.79, "spread": "0.50 eV (30%)"}, "vibrations": "calculated", "desorption": {"log10_prefactor_per_second_at_400_C": 17.4, "log10_rate_constant_per_second": {"r²SCAN+rVV10": [2.7, 6.0, 8.1], "rev-vdW-DF2": [6.4, 8.9, 10.4], "optB88-vdW": [3.8, 6.9, 8.8], "HSE06-D3(BJ)": [1.6, 5.1, 7.3], "spread": [4.8, 3.8, 3.1]}}}, "fastest_reaction_by_r²SCAN+rVV10_at_400_C": {"equation": "F* + MoOCl₄ → Cl* + MoOFCl₃", "sort": "a swap of its Cl for the face's F", "lengths_at_its_top_Å": {"Mo–Cl, parting": 3.44, "Mo–F, forming": 1.96, "Cl–Hf, forming": 2.41}, "barrier_eV": {"r²SCAN+rVV10": 1.21, "rev-vdW-DF2": 1.06, "optB88-vdW": 1.12, "HSE06-D3(BJ)": 1.27, "spread": "0.21 eV (17%)"}, "top_eV": {"r²SCAN+rVV10": -0.46, "rev-vdW-DF2": -0.23, "optB88-vdW": -0.43, "HSE06-D3(BJ)": -0.52, "spread": "0.29 eV (63%)"}, "reaction_energy_with_the_by_product_in_the_gas_eV": {"r²SCAN+rVV10": 0.13, "rev-vdW-DF2": 0.17, "optB88-vdW": 0.16, "HSE06-D3(BJ)": 0.14, "spread": "0.04 eV (31%)"}, "desorption_barrier_of_the_by_product_eV": {"r²SCAN+rVV10": 1.59, "rev-vdW-DF2": 1.21, "optB88-vdW": 1.46, "HSE06-D3(BJ)": 1.68, "spread": "0.47 eV (30%)"}, "vibrations": "calculated and estimated", "log10_prefactor_per_second_at_400_C": 12.8}, "log10_rate_of_the_fastest_reaction_per_site_per_second": {"r²SCAN+rVV10": [3.3, 1.8, 1.4], "rev-vdW-DF2": [0.8, 0.1, 0.0], "optB88-vdW": [2.9, 1.6, 1.2], "HSE06-D3(BJ)": [3.2, 3.2, 1.7], "spread": [2.5, 3.1, 1.7]}, "other_reactions": [{"equation": "MoOCl₄ → MoOCl₃* + Cl*, with one of the face's O pulled off it and onto the Mo in the product's settled form", "doubts": ["Some of these results are doubtful; see the notes after them."], "r²SCAN+rVV10": {"top_eV": -0.72, "reaction_energy_eV": -1.96}, "notes_on_the_results": {"doubts": ["At 400 °C its product mostly falls back.", "Its top has no imaginary vibration among the atoms that were moved, so it's very flat, or needs more of the face to move.", "A path with a saddle 0.20 eV lower was passed over, for its poorer product or its other stages.", "Its reaction energy is that of a lower form of the product, to which no way was calculated."]}}]}}, "co_reactant_on_the_clean_surface": {"Mo(110)": {"cell": "1.12 nm², 64 atoms before the gas, 3×3 k-points and 510 eV", "whole_molecule": {"held_by": "2 bonds between its H and the face's Mo", "shortest_distances_Å": {"its H to the face's Mo": 1.88}, "its_most_stretched_bond": "H–H, by 17%", "bader_charge_of_the_bound_molecule_e": -0.17, "binding_energy_eV": {"r²SCAN+rVV10": -0.5, "rev-vdW-DF2": -0.4, "optB88-vdW": -0.35, "spread": "0.15 eV (30%)"}, "vibrations": "calculated", "desorption": {"log10_prefactor_per_second_at_400_C": 14.4, "log10_rate_constant_per_second": {"r²SCAN+rVV10": [10.2, 11.2, 11.7], "rev-vdW-DF2": [11.1, 11.9, 12.3], "optB88-vdW": [11.6, 12.3, 12.6], "spread": [1.4, 1.1, 0.9]}}}, "fastest_reaction_by_r²SCAN+rVV10_at_400_C": {"equation": "H₂ → H* + H*", "doubts": ["Some of these results are doubtful; see the notes after them."], "sort": "scission of its H–H bond", "lengths_at_its_top_Å": {"H–H, parting": 1.06}, "bader_charge_of_the_gas's_atoms_at_its_end_e": -0.98, "barrier_eV": {"r²SCAN+rVV10": 0.05, "rev-vdW-DF2": 0.07, "optB88-vdW": 0.08, "spread": "0.03 eV"}, "top_eV": {"r²SCAN+rVV10": -0.45, "rev-vdW-DF2": -0.34, "optB88-vdW": -0.27, "spread": "0.18 eV (40%)"}, "reaction_energy_eV": {"r²SCAN+rVV10": -1.62, "rev-vdW-DF2": -1.41, "optB88-vdW": -1.33, "spread": "0.29 eV (18%)"}, "vibrations": "calculated", "log10_prefactor_per_second_at_400_C": 13.0, "notes_on_the_results": {"doubts": ["By r²SCAN+rVV10 at 400 °C its H could return within a second, so its rate holds only if that H is carried off."]}}, "log10_rate_of_the_fastest_reaction_per_site_per_second": {"r²SCAN+rVV10": [6.2, 6.2, 6.1], "rev-vdW-DF2": [6.2, 6.1, 6.0], "optB88-vdW": [6.2, 6.0, 5.9], "spread": [0.0, 0.2, 0.2]}}}, "comparison": {"about": "These are calculated steps on ideal slabs, and no forecast of whether or where a film grows, even where the methods agree. A rule that we built on such steps called 22 of 50 published cases of selective deposition rightly (44%), where always saying “no selectivity” gets 25. What follows comes from the same states as the rates above. The precursor's uptake is how often an empty site gains it for at least a second. Where the bound molecule stays that long, every collision is assumed to count, less any that a calculated saddle before that state turns back. Otherwise it's the collisions times the chance of its likeliest reaction that leaves its central atom there. It has a range where a product can fall back or carry that atom off, or where the whole molecule, if it ignored its neighbours, would fill most sites but leaves within a second, as the further step that uses that state up takes a second or no time. Where r²SCAN+rVV10 has a by-product leave within that second, its calculated exit is the further step, and gives no range.", "log10_of_the_precursor's_uptake_on_Mo(110)_over_that_on_fluorinated HfO₂": {"r²SCAN+rVV10": [0.1, "0.5 to 3.0", "1.1 to 5.4"], "rev-vdW-DF2": [3.3, "3.2 to 6.2", "3.4 to 8.1"], "optB88-vdW": [0.8, "1.1 to 4.2", "1.7 to 6.4"], "spread": [3.2, 3.2, 2.7]}, "at_400_C": "By r²SCAN+rVV10, on Mo(110) the precursor is taken up by reacting (MoOCl₄ → MoOCl₃* + Cl*), at about 10^4 s⁻¹. On Mo(110) DFT didn't search for a barrier on the way to that path's start, so the rate may be too high. On fluorinated HfO₂ the precursor is taken up by reacting (MoOCl₄ → MoOCl₃* + Cl*, with one of the face's O pulled off it and onto the Mo in the product's settled form), at about 10^1 s⁻¹, or at about 10^4 s⁻¹ if that product, which can fall back, is used up at once. On fluorinated HfO₂ that reaction may have an easier way than the one that is given, so the rate may be too low. On fluorinated HfO₂ the precursor also reacts and leaves again (F* + MoOCl₄ → Cl* + MoOFCl₃), at about 10^2 s⁻¹, which doesn't deposit its central atom but changes the face. Its calculated uptake is left undecided between the two by r²SCAN+rVV10, but at least tenfold faster on Mo(110) by rev-vdW-DF2 and optB88-vdW. It's over 1 s⁻¹ on both by r²SCAN+rVV10."}, "run_times": {"about": "Measured hours of all the calculations that this pair draws on, most of which other records share. A card is a GPU.", "programs": ["dft", "dft", "PET-MAD-S 1.6.0", "simple-dftd3 1.7"], "r²SCAN+rVV10": {"core_hours": 421.16, "card_hours": 0.03}, "rev-vdW-DF2": {"core_hours": 22.27}, "optB88-vdW": {"core_hours": 29.77}, "HSE06-D3(BJ)": {"core_hours": 67.08}, "ωB97M-V": {"core_hours": 14.29}, "searches, and other runs": {"core_hours": 135.23, "card_hours": 0.09}}}